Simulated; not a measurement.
{"formula": "ZnNi2TeO6", "space_group": "Pnnm", "property": "lattice thermal conductivity", "of": {"temperature_K": 300}, "method": {"name": "harmonic phonons by finite displacements in r²SCAN+U", "program": "Our DFT code for the forces and phonopy 4.13 for the interpolation, with our own scripts for the force constants and sums", "known_error": "In our tests of r²SCAN, 11 of 136 crystals with a measured structure had an imaginary mode, and in 7 crystals whose lowest mode was at 20i to 73i cm⁻¹, VASP's lay within 9 cm⁻¹ of it."}, "notes": ["The values leave out spin–orbit coupling.", "The remaining notes are on the crystal's structure and ground state.", "In our tests on oxides of divalent Mn or Ni, the gap in r²SCAN with a U was mostly too narrow, by up to 1.8 eV.", "r²SCAN+U can choose the wrong magnetic order, or give one to a crystal that really has none."], "caution": "Some of these results are doubtful; see the notes after them.", "structure": {"cell": {"a": 5.034, "b": 5.146, "c": 8.424}, "sites": [["Zn", "2a", 0, 0, 0], ["Ni", "4f", 0, 0.5, 0.3], ["Te", "2b", 0, 0, 0.5], ["O", "4g", 0.3094, 0.1757, 0], ["O", "8h", 0.2222, 0.1661, 0.3421]], "relaxed_in": "r²SCAN+U (U = 2.4 eV on Ni)", "starting_structure": "a calculated one from the Alexandria database"}, "values": {"conductivity_W_per_m_K": null}, "ground_state": {"method": "r²SCAN+U", "program": "our DFT code", "energy_above_hull_meV_per_atom": 58, "magnetic_order": "antiferromagnetic"}, "notes_on_the_results": {"notes": ["No conductivity was calculated, since the Boltzmann equation needs every phonon to be real.", "There are imaginary modes at 8 of the 8 wavevectors that were calculated. The lowest calculated mode is 131i cm⁻¹ at Γ. It has 79% of its kinetic energy on Zn and 14% on O. Zn moves furthest. So the crystal would distort at 0 K, unless zero-point motion prevents it. Heat can make such a structure stable, which harmonic phonons can't show."]}, "run_times": {"this_property": ["Our DFT code, r²SCAN+U single point, 84 runs (spin-polarised): from 22 s (20 atoms, 128 k-points) to 1.7 min (40 atoms, 64 k-points) on 16 vCPUs, summing to 88 min.", "Our DFT code, PBEsol+U single point, 2 runs (20 atoms, spin-polarised): 22 s (48 k-points) and 56 s (180 k-points) on 4 vCPUs (AMD EPYC).", "Our DFT code, PBEsol+U relaxation (20 atoms, 48 k-points, spin-polarised, 5 steps): 13 s on 16 vCPUs (AMD EPYC).", "Our DFT code, PBEsol+U single point with band energies, 2 runs (20 atoms, 180 k-points, spin-polarised): 18 s (bands at 8 k-points) and 31 s (bands at 81 k-points) on 16 vCPUs (AMD EPYC).", "Our DFT code, PBEsol+U DFPT permittivity and Born charges with their ground state (20 atoms, 64 k-points, further k-points of its own for the field's response, spin-polarised): 85 s on 16 vCPUs (AMD EPYC).", "phonopy, phonon spectrum and thermal properties from given force constants (20 atoms): 6 s on 4 vCPUs (AMD EPYC).", "phonopy, phonon density of states from given force constants (20 atoms): 3 s on 4 vCPUs (AMD EPYC).", "Together these used 24 vCPU-hours."]}}